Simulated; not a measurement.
{"formula": "Mg2Sn", "space_group": "Fm-3m", "property": "the elastic constants, and the bulk, shear and Young's moduli", "method": {"name": "small strains, starting from the crystal as relaxed in vdW-DF-cx", "program": "VASP 6.6.1", "run_in": "vdW-DF-cx", "as_run": ["VASP strained the relaxed crystal, in vdW-DF-cx."], "in_general": "The cell is strained slightly along each independent direction, its atoms are relaxed, and the elastic constants are read from the stresses, in the ground state's own method and magnetic order. The moduli are Hill's means for a dense polycrystal at 0 K. They say how a perfect crystal gives at first, and nothing of when it yields or breaks. Our DFT code, VASP or ABINIT gives the forces and stresses, and our own scripts fit the constants to them. Outside our DFT code they also relax the atoms, and they correct VASP's stress for its cutoff."}, "notes": ["VASP strained the relaxed crystal, in vdW-DF-cx."], "structure": {"cell": {"a": 6.768}, "sites": [["Mg", "8c", 0.25, 0.25, 0.25], ["Sn", "4a", 0, 0, 0]], "relaxed_in": "vdW-DF-cx", "starting_structure": "a measured one from the Crystallography Open Database"}, "values": {"bulk_modulus_in_GPa": 43, "shear_modulus_in_GPa": 31, "Young's_modulus_in_GPa": 74}, "notes_on_the_results": {"notes": ["Elastic constants in GPa (atoms relaxed under strains of about 2%): C₁₁ = 77.7, C₁₂ = 25.0, C₄₄ = 34.0.", "A polycrystal, by Hill's mean: bulk modulus 42.6 GPa, shear modulus 30.7 GPa, Young's modulus 74.2 GPa, Poisson's ratio 0.21."]}, "run_times": {"this_calculation": ["The learned potential PET-OMat, finite-difference Hessian to precondition DFT's relaxation, 2 runs (3 atoms): 11 to 12 s each on 4 vCPUs (AMD EPYC).", "VASP, vdW-DF-cx relaxation in a fixed cell for the elastic constants, 2 runs (3 atoms, 16×16×16 k-mesh, 3 steps): 5.1 to 6.7 min each on 16 vCPUs (AMD EPYC).", "Together these used 3.2 vCPU-hours."]}}